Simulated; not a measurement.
{"formula": "BeSiN2", "space_group": "Pna2_1", "property": "point defect", "of": {"defect": "Li on Be's site"}, "method": {"name": "HSE06 supercell at one k-point, with the atoms held where r²SCAN left them after a search in PBEsol, and corrected for its size", "program": "VASP 6.6.1, with our DFT code for the band gap and the permittivities, and pydefect 0.10.1 for the correction", "known_error": "Only two deep acceptors' levels were checked, which were 0.06 and 0.13 eV deeper than measured; it binds localised holes less deeply than our study in r²SCAN, by up to 2 eV in the widest gaps."}, "notes": ["Charges from +1 to −1 were calculated, in a supercell of 128 atoms whose images lie 11.0 Å apart. There, at one mean-value k-point, away from Γ, VASP relaxed seven defect structures with PBEsol, and then, with r²SCAN, the best at each charge that the defect held. A relaxation stops, often at its first step in the second functional, once it is predicted to gain under 4 meV more in the first or 8 meV in the second, and that gain is counted. One that runs out of steps may have up to 50 meV left. The size correction (after Kumagai and Oba) uses a static permittivity of 8.0 to 9.1 by axis.", "Only the nearest neighbours are listed, so longer bonds may be left out.", "The remaining notes are on the crystal's structure and ground state.", "The gap in r²SCAN is typically 20 to 30% too narrow, by our tests."], "caution": "Some of these results are doubtful; see the notes after them.", "structure": {"cell": {"a": 4.971, "b": 5.741, "c": 4.673}, "sites": [["Be", "4a", 0.083, 0.1253, 0], ["Si", "4a", 0.0851, 0.6251, -0.0003], ["N", "4a", 0.0847, 0.1281, 0.3795], ["N", "4a", 0.0791, 0.6221, 0.374]], "relaxed_in": "r²SCAN", "starting_structure": "a measured one from the Crystallography Open Database"}, "values": {"host_band_gap_eV": 6.5, "stable_charges": [0, -1], "further_charges_may_be_stable": true, "transition_levels": [{"charges": "0/-1", "above_valence_band_eV": 0.83, "below_conduction_band_eV": 5.67}]}, "ground_state": {"method": "r²SCAN", "program": "our DFT code", "energy_above_hull_meV_per_atom": 0, "magnetic_order": "none"}, "notes_on_the_results": {"notes": ["VASP then ran HSE06 on three of the defect's structures and on the perfect cell, with the atoms held. Those are the states that were stable in r²SCAN or might become so, and the hybrid hasn't tested any other charge. The valence-band top is the perfect cell's highest level, moved by r²SCAN's step from its k-point to the true top, and the gap of 6.5 eV is HSE06's by our DFT code.", "As the Fermi level rises through the gap, the defect's charge goes from 0 to −1. (0/−1) lies 0.83 eV above the valence-band top and 5.67 eV below the conduction-band bottom. No positive state was found to be stable in the gap (but no starting structure put a second hole into the first one's distortion).", "Counting from the valence-band top, the study from r²SCAN's energies, in the same gap, has (0/−1) at 1.26 eV. That study's energy at a charge of 0 isn't plain r²SCAN's, whose self-interaction tends to spread a carrier. The trapped hole's energy is taken from its orbital, as calculated in the same structure without that carrier.", "At a charge of −1, it has 4 N at 1.92 Å, where Be had 4 N at 1.77 Å. At a charge of 0, with one unpaired electron and 63% of the atoms' spin on one N, it has 4 N at 1.87 to 2.11 Å, where Be had 4 N at 1.77 Å.", "With self-interaction taken out, the study in r²SCAN traps a hole 1.26 eV from the valence-band top, at a charge of 0. Methods can differ by half an eV or more on such a carrier, even on one structure.", "HSE06 often makes so wide a gap too narrow, by a few tenths of an eV or, in the widest, by over 2 eV, so levels may lie further from one edge or both than is given, and one just inside the true gap may be missed."]}, "run_times": {"this_property": ["Our DFT code, r²SCAN single point (16 atoms, 72 k-points): 4 s on 4 vCPUs (AMD EPYC).", "Our DFT code, HSE06 single point with band energies (16 atoms, 54 k-points, bands at 3 k-points): 18 s on 16 vCPUs (AMD EPYC).", "Our DFT code, r²SCAN single point with band energies (16 atoms, 180 k-points, bands at 4 k-points): 16 s on 4 vCPUs (AMD EPYC).", "Our DFT code, r²SCAN DFPT Γ-point phonons, permittivity and Born charges with their ground state (16 atoms, 72 k-points, further k-points of its own for the field's response): 11 s on 16 vCPUs (AMD EPYC).", "pydefect, finite-size charge corrections, 13 runs: 2 to 3 s each on 4 vCPUs (Intel Xeon), summing to 29 s.", "Its runs, timed or not, include those on the perfect crystal, and the semilocal search for the defect's structures."]}}